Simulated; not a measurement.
{"formula": "SrYAgS3", "space_group": "Pnma", "property": "relaxed structure and formation energy", "method": {"name": "r²SCAN", "program": "dft", "known_error": "On compounds other than oxides and halides in our tests, it missed measured formation enthalpies by 0.06 eV per atom and volumes by 1.6% on average. Its competing phases and elements may have used any of our builds. Put on one zero, their energies agreed within 0.13 meV per atom in nine of ten, but about one magnetic run in fifty ended in another state."}, "notes": ["A learned potential took the relaxation's first steps, and DFT finished it. No distortion of lower symmetry was looked for, except any that an order of spins or orbitals brings, so the crystal may be unstable against one.", "The hull is built from a list of measured and predicted phases of these elements, in the same method. Most of those were relaxed by a learned potential and then loosely by DFT, which in a few left the potential's cell as it was.", "In our tests the cohesive energies of 22 transition metals missed by 0.4 eV per atom on average, and a compound carries its elements' errors in proportion.", "A label such as S1 counts that element's sites, in the structure's order.", "r²SCAN puts Cu's and Ag's filled d levels too high, so such a compound's gap is typically 0.6 to 1.1 eV too narrow, and can close."], "structure": {"cell": {"a": 10.356, "b": 4.039, "c": 13.284}, "sites": [["Ag", "4c", 0.2369, 0.25, 0.2242], ["Sr", "4c", 0.2687, 0.25, 0.5013], ["Y", "4c", 0.0141, 0.25, 0.7446], ["S", "4c", 0.0414, 0.25, 0.115], ["S", "4c", 0.2617, 0.25, 0.8383], ["S", "4c", 0.4267, 0.25, 0.1098]], "relaxed_in": "r²SCAN", "before_relaxation": {"source": "a calculated one from the Open Quantum Materials Database", "space_group": "Pnma", "cell": {"a": 10.412, "b": 4.043, "c": 13.315}, "sites": [["Ag", "4c", 0.2359, 0.25, 0.2247], ["Sr", "4c", 0.2741, 0.25, 0.5021], ["Y", "4c", 0.0153, 0.25, 0.7424], ["S", "4c", 0.0393, 0.25, 0.1163], ["S", "4c", 0.2628, 0.25, 0.8397], ["S", "4c", 0.4238, 0.25, 0.1079]]}}, "values": {"formation_energy_eV_per_atom": -1.851, "energy_above_hull_meV_per_atom": 29, "cohesive_energy_eV_per_atom": 4.79, "band_gap_eV": 2.11, "gap_is_direct": true, "least_direct_gap_eV": 2.11, "density_g_per_cm3": 4.55, "volume_Å3_per_atom": 23.15, "magnetic_order": "none", "dimensions_of_bonding": 3, "is_polar": false, "nearest_neighbours_Å": {"Ag–S": 2.48, "Y–S": 2.77, "Sr–S": 2.98}, "neighbours": {"Ag": "4 S (1 at 2.48, 1 at 2.49 and 2 at 2.53 Å) and 4 Y (2 at 3.29 and 2 at 3.32 Å) [AgS₄ tetrahedron]", "Sr": "8 S (7 at 2.98 to 3.22 and 1 at 3.84 Å) and 3 Ag (2 at 3.58 and 1 at 3.70 Å) [1 more S at 4.48 Å]", "Y": "6 S at 2.77 to 2.85 Å and 4 Ag (2 at 3.29 and 2 at 3.32 Å) [YS₆ octahedron, angles 84 to 95°]", "S1": "1 Ag at 2.49 Å, 2 Y at 2.81 Å and 3 Sr (2 at 3.20 and 1 at 3.22 Å)", "S2": "2 Ag at 2.53 Å (106° apart), 2 Y at 2.84 and 2.85 Å and 2 Sr at 2.98 Å", "S3": "1 Ag at 2.48 Å, 2 Y at 2.77 Å and 3 Sr (2 at 3.20 and 1 at 3.84 Å)"}, "lowest_mixture_of_other_formulas": [{"formula": "SrY2S4", "space_group": "Pnma", "share_of_atoms": 0.467, "formation_energy_eV_per_atom": -2.462, "structure_is_from": "the Materials Project"}, {"formula": "Sr2YAg5S6", "space_group": "C2/m", "share_of_atoms": 0.467, "formation_energy_eV_per_atom": -1.215, "structure_is_by_analogy": true}, {"formula": "SrS", "space_group": "Fm-3m", "share_of_atoms": 0.067, "formation_energy_eV_per_atom": -2.464, "structure_is_from": "the Materials Project"}], "energy_above_that_mixture_meV_per_atom": 29}, "notes_on_the_results": {"notes": ["Through its 4 S, Ag shares edges with 3 Sr and 4 Y, and corners with 2 Ag (Ag–S–Ag 106°) and 4 Sr. Through its 8 S, Sr shares faces with 2 Sr, edges with 3 Ag, 4 Sr and 6 Y, and corners with 4 Ag and 4 Y. Through its 6 S, Y shares edges with 4 Ag, 6 Sr and 2 Y, and corners with 4 Sr and 2 Y (Y–S–Y 131°).", "The formation energy is relative to fcc Ag, fcc Sr (ferromagnetic in r²SCAN, unlike the real metal; the moments lower that metal by about 8 meV per Sr atom), hcp Y (ferromagnetic in r²SCAN, unlike the real metal; the moments lower that metal by about 40 meV per Y atom) and orthorhombic S₈.", "Another structure of this formula, one from OQMD in space group C2/m, lies 25 meV per atom below the crystal. That structure has a formation energy of −1.876 eV per atom and 23.3 Å³ per atom, and is listed with 12 atoms in its primitive cell. On its own mesh of k-points, that structure's gap is 1.2 eV in r²SCAN.", "No moments survive from a start with parallel spins.", "The band gap is direct, at Γ."]}, "run_times": {"relaxation_and_ground_state": ["The learned potential PET-MAD, first guess at the structure, which DFT may not use (24 atoms): 15 s on 4 vCPUs (AMD EPYC).", "r²SCAN single point (24 atoms, 20 k-points, spin-polarised): 39 s on 4 vCPUs (Intel Xeon).", "r²SCAN single point (24 atoms, 84 k-points): 21 s on 16 vCPUs (Intel Xeon).", "r²SCAN relaxation (24 atoms, 20 k-points, 5 steps): 13 s on 16 vCPUs (Intel Xeon).", "r²SCAN single point with band energies (24 atoms, 20 k-points, bands at 42 k-points): 22 s on 16 vCPUs (Intel Xeon).", "r²SCAN single point with band energies (24 atoms, 20 k-points, bands at 4 k-points): 20 s on 4 vCPUs (Intel Xeon).", "Together these used 20 vCPU-minutes."]}}